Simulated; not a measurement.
{"formula": "AuGe2Te2", "space_group": "C2/c", "property": "orbital make-up of the electronic states", "method": {"name": "r²SCAN+rVV10, with Löwdin's projections of the states", "program": "our DFT code", "known_error": "In our tests on 61 crystals, our DFT code and VASP agreed within 0.05 eV on a centre and 1 point on a share nine times in ten, but another choice of orbitals often changes a share by 10 to 60% of itself, and typically moves a centre by 0.1 eV, or by 0.3 for an early metal's d and 0.7 for a metal's p."}, "notes": ["Our DFT code projects the states on free atoms' orbitals, made orthogonal by Löwdin's method, and our own script averages over energy, so counts and shares are approximate.", "A shell's centre is the mean energy of the middle 80% of its filled states, over all its element's atoms, and its marks are the means around their 10% and 90% points. Its count includes its share of the bonds, so a formally empty shell has one too.", "Energies are from the Fermi level, and states are counted down to −12 eV, or −17 for Ge 4s, Ge 4p, Te 5s and Te 5p. A shell may have gaps between its marks, so its centre is a mean and needn't be a level. Weight in a distant band can pull a mark far out, and the centre too.", "Densities of states are of both spins, and are converged to about 5%, except beside narrow peaks and in dips. Those at the Fermi level are averaged over about 0.1 eV, so beside a steep edge they take in its tail.", "The rest of the states lies in shells that aren't named, such as most elements' outer s, or in no orbital, as between the atoms. Most metals' empty p shells aren't projected on, so their neighbours' counts and shares take in part of that weight.", "These states are calculated without spin–orbit coupling, which would split Au 5d and Te 5p."], "values": {"filled_shells": {"Au 5d": {"electrons_per_atom": 9.5, "centre_eV": -5.24, "lower_mark_eV": -6.4, "upper_mark_eV": -3.5}, "Ge 4s": {"electrons_per_atom": 1.7, "centre_eV": -8.26, "lower_mark_eV": -12.0, "upper_mark_eV": -1.9}, "Ge 4p": {"electrons_per_atom": 2.5, "centre_eV": -4.0, "lower_mark_eV": null, "upper_mark_eV": -1.0}, "Te 5s": {"electrons_per_atom": 1.8, "centre_eV": -11.55, "lower_mark_eV": -12.9, "upper_mark_eV": -6.0}, "Te 5p": {"electrons_per_atom": 4.1, "centre_eV": -3.14, "lower_mark_eV": -6.8, "upper_mark_eV": -0.8}}, "states_at_the_fermi_level_per_eV_per_atom": 0.3, "mean_states_per_eV_per_atom_in_ranges_from_the_fermi_level": {"−1.5 to 0 eV": 0.44, "−0.3 to 0 eV": 0.34, "0 to 0.3 eV": 0.29, "0 to 1.5 eV": 0.36}, "shares_at_the_fermi_level_percent": {"Te 5p": 50, "Ge 4p": 23, "Ge 4s": 13, "Au 5d": 8, "Te 5s": 2, "the rest": 5}, "states_at_the_fermi_level_per_eV_per_atom_of_its_element": {"Au 5d": 0.12, "Ge 4s": 0.095, "Ge 4p": 0.17, "Te 5s": 0.013, "Te 5p": 0.38}}, "structure": {"cell": {"a": 11.929, "b": 5.95, "c": 7.762, "beta": 111.28}, "sites": [["Au", "4e", 0, 0.1795, 0.25], ["Ge", "8f", 0.1096, 0.105, 0.6127], ["Te", "8f", 0.1653, 0.4613, 0.8438]], "relaxed_in": "r²SCAN+rVV10", "starting_structure": "a calculated one from the Alexandria database"}, "ground_state": {"method": "r²SCAN+rVV10", "program": "our DFT code", "energy_above_hull_meV_per_atom": 111, "magnetic_order": "none"}, "notes_on_the_results": {"notes": ["Part of Ge 4p lies far down, among the s bands, which pull its lower mark down to −9.6 eV, so that isn't given as a value.", "Within 1.5 eV of the Fermi level the density of states, per eV and atom and averaged over about 0.1 eV, is highest (0.63) at −1.30 eV. Within 1.5 eV of the Fermi level it is lowest (0.25) at +0.75 eV."]}, "run_times": {"this_property": ["Our DFT code, r²SCAN+rVV10 single point with density of states (10 atoms, 245 k-points, 1,521-point k-mesh for the density of states): 52 s on 16 vCPUs (AMD EPYC)."]}}